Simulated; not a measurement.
{"material": "amorphous BaO on monolayer WS₂", "family": "amorphous insulators on monolayer channels", "design": {"channel": "WS2", "host": "Ba", "guest": null, "share": 0.4, "nitrogen": 0}, "what": "one periodic stack of partly crystallised BaO and monolayer WS₂, with two interfaces", "formula": "Ba49W12H8O53S24", "method": "A stack is periodic, with one perfect trigonal prismatic sheet of 12 formula units between the two faces of a film of the insulator. The film was melted and quenched alone by the learned potential PET-MAD, with every mass set to 25 u, and four hydrogens on each face, which extra anions balance (two H₂O in an oxide). Restraints kept it within 21 Å, the anions apart, and each hydrogen on an anion near its face. That potential, with D3's dispersion, laid the sheet on the film and set the stack's height. Then r²SCAN+rVV10 relaxed its atoms for up to about eight steps at Γ, and r²SCAN at one other k-point lined up the sheet and the film's middle by the potentials at their atoms. The insulator's edges are medians over 6 cells of the glass alone, which PET-MAD quenched and r²SCAN relaxed. They are from PBE0 with 1/ε∞ of exact exchange, in one snapshot of PET-MAD's zero-point and 300 K vibrations. The sheet is cut from the 2H crystal, as r²SCAN+rVV10 relaxes that. Its edges are the free sheet's in HSE06, each moved as spin–orbit coupling moves r²SCAN's. The code is our DFT code, but for the crystal, the spin–orbit shifts and the glass's ε∞, which are VASP's.", "check_against_measurements": {"summary": "This method failed its check, against 20 barriers for holes by photoemission on MoS₂ and WS₂ of one or more layers. A change of insulator was 1.31 eV off (root mean square), where 0.5 was allowed and predicting no change gives 1.28. The values were 1.0 eV off, and the worst, one each of TiO₂ and ZnO, 2.5 eV. Three changes of channel on silica were 0.95 eV off, against 0.57. Six conduction edges by internal photoemission were from 0.4 eV too low to 1.4 eV too high. These figures are from before hydrogen was tethered to the anions in the melt. The channel's gap, which the barrier for electrons subtracts, is unchecked, as are the density, the permittivity and the bonds.", "properties": {}}, "caveats": ["The barriers rest on the dipoles of the film's faces, which the potential and the assumed amount of hydrogen set, and the standard errors leave that out. The potential feels no long-range field, and nothing keeps a film unpolarised. So a stack's barriers are for the film's middle, between faces whose own can differ by 2 eV. An insulator that is grown on a sheet may meet it quite differently, and its screening of the sheet's gap isn't included.", "A stack has a gap if r²SCAN gives it over 0.3 eV at its one k-point. The others are averaged in, and the mean is unsound if they are the majority.", "By our own rule, a cell is partly crystallised if its cations' strongest Bragg peak is over half a perfect crystal's. Glassy ones have 0.15 to 0.4 of it, and some lie between.", "The hybrid's gaps of these glasses can miss those of real films by about 2 eV either way. Silica's is 9.9 eV against a measured 8.9 (Afanas'ev and Stesmans, 2000).", "The quick quench leaves defects in some films, such as molecules of water, or silicon with under four anions."], "this_stack": {"electron_barrier_ev": 2.597, "hole_barrier_ev": -0.99, "r2scan_gap_at_one_k_point_ev": 0.311}, "mean_of_all_stacks": {"electron_barrier_ev": null, "hole_barrier_ev": null, "percent_with_a_gap": 14.286}, "partly_crystallised": true, "strongest_bragg_peak_of_the_cations": 0.877, "closest_pair_across_without_hydrogen": {"atoms": "S–O", "angstrom": 2.89}, "hydrogens_on_no_anion": 0, "quench_ps": 14.1, "structure_from_learned_potential": {"lattice_angstrom": [[10.97, 0.0, 0.0], [-5.485, 9.5, 0.0], [0.0, 0.0, 28.829]], "sites_fractional": [["W", 0.1603, 0.6763, 0.0489], ["S", 0.8265, 0.3409, 0.9936], ["S", 0.8234, 0.3404, 0.1008], ["W", 0.3258, 0.0071, 0.049], ["S", 0.9942, 0.6756, 0.9943], ["S", 0.9917, 0.6734, 0.1027], ["W", 0.1608, 0.1757, 0.0493], ["S", 0.8263, 0.8404, 0.9942], ["S", 0.826, 0.8412, 0.1032], ["W", 0.3282, 0.5081, 0.0489], ["S", 0.9939, 0.1735, 0.9952], ["S", 0.992, 0.1745, 0.103], ["W", 0.4925, 0.8402, 0.0481], ["S", 0.1616, 0.5102, 0.9956], ["S", 0.1601, 0.5083, 0.1024], ["W", 0.4933, 0.343, 0.0484], ["S", 0.1593, 0.0084, 0.9952], ["S", 0.1595, 0.0078, 0.1032], ["W", 0.6597, 0.674, 0.0486], ["S", 0.3261, 0.3411, 0.9943], ["S", 0.3277, 0.3421, 0.1035], ["W", 0.8265, 0.007, 0.0485], ["S", 0.4935, 0.6739, 0.9941], ["S", 0.494, 0.6754, 0.103], ["W", 0.6591, 0.1731, 0.0475], ["S", 0.3262, 0.8419, 0.9942], ["S", 0.3274, 0.8418, 0.1032], ["W", 0.8253, 0.5084, 0.0479], ["S", 0.4921, 0.1747, 0.9948], ["S", 0.4936, 0.1761, 0.1018], ["W", 0.9924, 0.8408, 0.0488], ["S", 0.6589, 0.5078, 0.9938], ["S", 0.66, 0.5079, 0.1028], ["W", 0.9928, 0.3408, 0.0484], ["S", 0.66, 0.0065, 0.9936], ["S", 0.6597, 0.007, 0.1013], ["Ba", 0.0785, 0.0871, 0.8209], ["O", 0.4748, 0.4291, 0.7282], ["O", 0.0766, 0.2875, 0.7692], ["O", 0.8381, 0.5899, 0.5154], ["O", 0.9726, 0.4675, 0.8684], ["O", 0.4302, 0.0008, 0.3967], ["O", 0.2088, 0.7124, 0.4931], ["O", 0.2391, 0.2005, 0.3359], ["O", 0.7933, 0.6402, 0.229], ["Ba", 0.7712, 0.1554, 0.2969], ["Ba", 0.7698, 0.6514, 0.4303], ["O", 0.4019, 0.0469, 0.6946], ["Ba", 0.0688, 0.8252, 0.2147], ["Ba", 0.6834, 0.256, 0.4037], ["Ba", 0.4596, 0.4718, 0.6372], ["Ba", 0.7512, 0.1362, 0.5813], ["O", 0.4078, 0.5192, 0.5483], ["Ba", 0.7259, 0.8385, 0.2332], ["Ba", 0.8801, 0.0419, 0.4603], ["O", 0.5801, 0.3067, 0.8912], ["Ba", 0.2196, 0.7466, 0.6839], ["O", 0.0156, 0.9125, 0.4367], ["Ba", 0.1594, 0.2525, 0.5478], ["O", 0.4059, 0.5051, 0.2503], ["O", 0.141, 0.286, 0.457], ["Ba", 0.8164, 0.0617, 0.7444], ["O", 0.2748, 0.2773, 0.8693], ["O", 0.3199, 0.0847, 0.2215], ["Ba", 0.2152, 0.7245, 0.871], ["O", 0.6264, 0.3035, 0.3206], ["O", 0.114, 0.8194, 0.61], ["O", 0.2256, 0.1974, 0.6301], ["O", 0.6368, 0.7862, 0.4593], ["Ba", 0.367, 0.0632, 0.6049], ["Ba", 0.2778, 0.1549, 0.4276], ["O", 0.7946, 0.1614, 0.6708], ["O", 0.9709, 0.5282, 0.6893], ["Ba", 0.9014, 0.5487, 0.3019], ["O", 0.332, 0.5746, 0.8643], ["Ba", 0.9639, 0.45, 0.4916], ["O", 0.9702, 0.9631, 0.2574], ["Ba", 0.3846, 0.542, 0.4563], ["Ba", 0.5102, 0.4529, 0.33], ["Ba", 0.1787, 0.7374, 0.4002], ["Ba", 0.56, 0.0628, 0.2006], ["Ba", 0.9622, 0.3713, 0.2013], ["Ba", 0.3174, 0.5325, 0.7656], ["O", 0.4745, 0.9447, 0.8686], ["Ba", 0.5781, 0.8404, 0.3712], ["O", 0.0512, 0.835, 0.8613], ["O", 0.52, 0.4136, 0.4308], ["O", 0.6951, 0.2093, 0.7868], ["Ba", 0.0861, 0.3507, 0.3725], ["Ba", 0.8666, 0.5609, 0.6107], ["Ba", 0.7009, 0.679, 0.7309], ["O", 0.0826, 0.6149, 0.2321], ["Ba", 0.0567, 0.3546, 0.661], ["Ba", 0.1638, 0.2169, 0.2548], ["Ba", 0.6607, 0.766, 0.5522], ["O", 0.0317, 0.3951, 0.5736], ["Ba", 0.0991, 0.3557, 0.8985], ["O", 0.3156, 0.6142, 0.3726], ["O", 0.8127, 0.1046, 0.382], ["O", 0.9399, 0.4865, 0.3943], ["O", 0.5564, 0.5409, 0.8789], ["O", 0.6055, 0.3182, 0.6098], ["O", 0.0331, 0.3465, 0.2849], ["Ba", 0.0395, 0.7901, 0.7766], ["O", 0.7955, 0.5754, 0.7935], ["O", 0.6112, 0.8154, 0.779], ["O", 0.304, 0.0791, 0.801], ["O", 0.3027, 0.5774, 0.6703], ["Ba", 0.2872, 0.6517, 0.2792], ["Ba", 0.0768, 0.8446, 0.5172], ["Ba", 0.9793, 0.9245, 0.3425], ["Ba", 0.6061, 0.802, 0.8644], ["O", 0.9804, 0.9557, 0.7295], ["O", 0.1223, 0.8063, 0.3201], ["O", 0.515, 0.9133, 0.2761], ["Ba", 0.9395, 0.4359, 0.7776], ["O", 0.7147, 0.7148, 0.3465], ["Ba", 0.4553, 0.9641, 0.7759], ["Ba", 0.7135, 0.1887, 0.8773], ["O", 0.8831, 0.0671, 0.8837], ["O", 0.734, 0.6881, 0.6364], ["O", 0.5186, 0.8946, 0.567], ["Ba", 0.2808, 0.6548, 0.5725], ["Ba", 0.2594, 0.1636, 0.7179], ["Ba", 0.5398, 0.3525, 0.8074], ["Ba", 0.3385, 0.0785, 0.8919], ["Ba", 0.6525, 0.2737, 0.693], ["O", 0.902, 0.0161, 0.5568], ["Ba", 0.3738, 0.0445, 0.3132], ["Ba", 0.469, 0.9634, 0.4859], ["O", 0.3337, 0.0967, 0.5134], ["O", 0.7056, 0.2212, 0.4965], ["O", 0.219, 0.7066, 0.778], ["Ba", 0.9708, 0.9377, 0.6364], ["Ba", 0.575, 0.3561, 0.5205], ["O", 0.7905, 0.0928, 0.2116], ["O", 0.7221, 0.3237, 0.2334], ["Ba", 0.8305, 0.5955, 0.8843], ["H", 0.7559, 0.5468, 0.2163], ["H", 0.6692, 0.3217, 0.2618], ["H", 0.4604, 0.5031, 0.2245], ["H", 0.3368, 0.1339, 0.1925], ["H", 0.5535, 0.4564, 0.8925], ["H", 0.8982, 0.026, 0.9111], ["H", 0.3975, 0.5407, 0.8718], ["H", 0.3596, 0.3563, 0.8816]]}, "structure_after_r2scan": {"lattice_angstrom": [[10.97, 0.0, 0.0], [-5.485, 9.5, 0.0], [0.0, 0.0, 28.829]], "sites_fractional": [["W", 0.1477, 0.6979, 0.0467], ["S", 0.8139, 0.3648, 0.9911], ["S", 0.8125, 0.3637, 0.1], ["W", 0.3153, 0.0322, 0.0467], ["S", 0.9824, 0.6991, 0.9922], ["S", 0.981, 0.6977, 0.1011], ["W", 0.1486, 0.1992, 0.0463], ["S", 0.8154, 0.8644, 0.9915], ["S", 0.8146, 0.8663, 0.1009], ["W", 0.3152, 0.5318, 0.0462], ["S", 0.9824, 0.1991, 0.9915], ["S", 0.9804, 0.1974, 0.1007], ["W", 0.4819, 0.8658, 0.0457], ["S", 0.1486, 0.5321, 0.9915], ["S", 0.1485, 0.5314, 0.1007], ["W", 0.4818, 0.3652, 0.0463], ["S", 0.148, 0.0319, 0.992], ["S", 0.1482, 0.0321, 0.1011], ["W", 0.6488, 0.6984, 0.0462], ["S", 0.3151, 0.3655, 0.9917], ["S", 0.315, 0.3654, 0.101], ["W", 0.8153, 0.0323, 0.0458], ["S", 0.482, 0.6984, 0.9914], ["S", 0.4823, 0.6994, 0.1006], ["W", 0.6469, 0.1968, 0.0455], ["S", 0.3139, 0.8645, 0.9918], ["S", 0.3152, 0.8651, 0.1011], ["W", 0.8144, 0.5318, 0.0462], ["S", 0.4822, 0.2, 0.9917], ["S", 0.482, 0.1987, 0.1009], ["W", 0.9813, 0.8647, 0.0465], ["S", 0.6481, 0.5311, 0.9918], ["S", 0.6483, 0.532, 0.1009], ["W", 0.9813, 0.3649, 0.046], ["S", 0.6481, 0.031, 0.9906], ["S", 0.6501, 0.0312, 0.0996], ["Ba", 0.0859, 0.06, 0.8261], ["O", 0.4783, 0.4235, 0.7312], ["O", 0.0717, 0.2882, 0.7913], ["O", 0.8169, 0.6123, 0.5219], ["O", 0.9686, 0.4717, 0.8667], ["O", 0.4125, 0.9973, 0.3995], ["O", 0.2158, 0.698, 0.49], ["O", 0.2362, 0.1938, 0.3397], ["O", 0.8103, 0.6378, 0.2319], ["Ba", 0.8007, 0.1239, 0.2935], ["Ba", 0.7932, 0.6234, 0.431], ["O", 0.393, 0.038, 0.6944], ["Ba", 0.0818, 0.8085, 0.2215], ["Ba", 0.694, 0.2377, 0.4046], ["Ba", 0.4622, 0.461, 0.6369], ["Ba", 0.7525, 0.1188, 0.5833], ["O", 0.4156, 0.5089, 0.5484], ["Ba", 0.7275, 0.8307, 0.2254], ["Ba", 0.8855, 0.0267, 0.4604], ["O", 0.5855, 0.2974, 0.8985], ["Ba", 0.2243, 0.7471, 0.6803], ["O", 0.0208, 0.9027, 0.436], ["Ba", 0.1763, 0.2322, 0.5463], ["O", 0.4152, 0.4902, 0.2544], ["O", 0.1195, 0.3019, 0.4617], ["Ba", 0.8248, 0.0614, 0.7508], ["O", 0.2688, 0.246, 0.8874], ["O", 0.3119, 0.076, 0.223], ["Ba", 0.2186, 0.713, 0.8676], ["O", 0.6324, 0.2874, 0.3227], ["O", 0.1121, 0.822, 0.6099], ["O", 0.2006, 0.2106, 0.6356], ["O", 0.6157, 0.7998, 0.4604], ["Ba", 0.3761, 0.0478, 0.6024], ["Ba", 0.2906, 0.1332, 0.4291], ["O", 0.8026, 0.1614, 0.676], ["O", 0.9697, 0.5524, 0.6957], ["Ba", 0.9002, 0.5133, 0.306], ["O", 0.3391, 0.5617, 0.8584], ["Ba", 0.9844, 0.4258, 0.492], ["O", 0.938, 0.9879, 0.2693], ["Ba", 0.3966, 0.5314, 0.4578], ["Ba", 0.5175, 0.4382, 0.3365], ["Ba", 0.1918, 0.7209, 0.3996], ["Ba", 0.555, 0.0557, 0.201], ["Ba", 0.9644, 0.3646, 0.1989], ["Ba", 0.3259, 0.5395, 0.762], ["O", 0.4876, 0.9394, 0.8673], ["Ba", 0.5932, 0.819, 0.3703], ["O", 0.0646, 0.8289, 0.8594], ["O", 0.5236, 0.3991, 0.4317], ["O", 0.6906, 0.2123, 0.7894], ["Ba", 0.106, 0.3298, 0.3724], ["Ba", 0.8749, 0.5541, 0.6116], ["Ba", 0.7018, 0.6732, 0.728], ["O", 0.1264, 0.6181, 0.2119], ["Ba", 0.0617, 0.3486, 0.6569], ["Ba", 0.1773, 0.2141, 0.258], ["Ba", 0.6866, 0.7404, 0.55], ["O", 0.0209, 0.4224, 0.5791], ["Ba", 0.0958, 0.341, 0.8795], ["O", 0.3232, 0.5975, 0.3706], ["O", 0.8181, 0.0977, 0.3799], ["O", 0.9275, 0.4986, 0.3962], ["O", 0.5609, 0.5374, 0.8856], ["O", 0.5965, 0.3152, 0.6123], ["O", 0.0408, 0.3599, 0.2827], ["Ba", 0.0334, 0.77, 0.7695], ["O", 0.7951, 0.5776, 0.7961], ["O", 0.6058, 0.8066, 0.7757], ["O", 0.3243, 0.0911, 0.804], ["O", 0.3013, 0.5706, 0.6685], ["Ba", 0.2925, 0.6383, 0.276], ["Ba", 0.088, 0.8301, 0.5176], ["Ba", 0.9863, 0.897, 0.3432], ["Ba", 0.6093, 0.7932, 0.8614], ["O", 0.9885, 0.961, 0.7358], ["O", 0.1324, 0.7858, 0.3088], ["O", 0.5333, 0.909, 0.2717], ["Ba", 0.9347, 0.4309, 0.7758], ["O", 0.724, 0.6937, 0.3537], ["Ba", 0.4592, 0.9633, 0.7751], ["Ba", 0.7257, 0.191, 0.8756], ["O", 0.8705, 0.0439, 0.8812], ["O", 0.7349, 0.6903, 0.6363], ["O", 0.4976, 0.9101, 0.5711], ["Ba", 0.2963, 0.6467, 0.5724], ["Ba", 0.2629, 0.1593, 0.7183], ["Ba", 0.5403, 0.3555, 0.8116], ["Ba", 0.347, 0.0594, 0.8927], ["Ba", 0.6485, 0.2641, 0.6936], ["O", 0.9019, 0.0103, 0.5562], ["Ba", 0.3956, 0.0363, 0.3141], ["Ba", 0.4901, 0.9381, 0.4843], ["O", 0.3111, 0.1098, 0.5194], ["O", 0.7132, 0.2086, 0.4975], ["O", 0.2252, 0.7065, 0.7789], ["Ba", 0.9731, 0.9387, 0.6379], ["Ba", 0.5851, 0.3425, 0.5217], ["O", 0.7817, 0.0711, 0.1896], ["O", 0.7289, 0.302, 0.2367], ["Ba", 0.8384, 0.6016, 0.8832], ["H", 0.7632, 0.5426, 0.22], ["H", 0.6759, 0.2983, 0.2656], ["H", 0.4807, 0.487, 0.2327], ["H", 0.33, 0.1253, 0.1938], ["H", 0.5566, 0.454, 0.8999], ["H", 0.8898, 0.009, 0.9094], ["H", 0.4022, 0.5292, 0.8705], ["H", 0.3569, 0.3283, 0.8958]]}, "definitions": "The barrier for holes is the channel's valence edge less the insulator's, and that for electrons is the insulator's conduction edge less the channel's. By our own rule, the glass's valence edge passes over one filled level for every 20 anions, which in oxides usually puts it 0.2 to 0.7 eV under the highest, and with nitrogen can put it further. Its conduction edge passes over up to as many empty levels that are spread over fewer than ten atoms.", "notes_on_the_results": {"why_null": "Most of this design's stacks have no gap, so charge can cross their interfaces and pin the line-up. The mean barriers are left null, as are those of each stack with no gap."}, "run_times": ["r²SCAN and HSE06 on the channel in our DFT code, 2 runs (3 to 12 atoms): 22 to 28 s each on 16 vCPUs (AMD EPYC, Intel Xeon).", "melt, quench and vibrations of the glass with PET-MAD, 6 runs (88 atoms): 935 to 1,506 s each on 4 vCPUs (AMD EPYC).", "r²SCAN relaxation of the glass in our DFT code, 6 runs (88 atoms): 201 to 2,735 s each on 16 vCPUs (AMD EPYC, Intel Xeon).", "levels of the glass in our DFT code, once with HSE06 and twice with dielectric-dependent PBE0, 6 runs (88 atoms): 299 to 526 s each on 16 vCPUs (AMD EPYC, Intel Xeon).", "melt and quench of the film with PET-MAD, 16 runs (110 atoms): 584 to 1,701 s each on 4 vCPUs (AMD EPYC, Intel Xeon).", "relaxation of the sheet on the film with PET-MAD and D3, 16 runs (146 atoms): 166 to 616 s each on 4 vCPUs (AMD EPYC).", "r²SCAN+rVV10 relaxation of the stack in our DFT code, 14 runs (146 atoms): 94 to 377 s each on 16 vCPUs (AMD EPYC, Intel Xeon).", "r²SCAN+rVV10 relaxation of the stack in our DFT code, with no result as it stopped with an error, 4 runs: 171 to 316 s each on 16 vCPUs (Intel Xeon)."]}